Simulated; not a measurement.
{"formula": "NbCuIn", "space_group": "I4mm", "property": "plasma frequency and Fermi velocity", "method": {"name": "r²SCAN", "program": "The DFT code and BoltzTraP2 26.3.1", "known_error": "In our tests on 28 metals, its plasma frequencies missed the measured ones by 13% in the median and were mostly too high, most of all in the magnets Fe and FeSn, at 1.7 and 2.6 times the measured."}, "notes": ["BoltzTraP2 interpolated the bands from 351 irreducible k-points. The sums over the Fermi surface are at 300 K, without spin–orbit coupling. The plasma frequency is Drude's, unscreened. All electrons are taken to have one mean free path λ, which isn't calculated. Correlations that make electrons heavier are left out."], "structure": {"cell": {"a": 2.985, "c": 11.296}, "sites": [["Nb", "2a", 0, 0, 0], ["Cu", "2a", 0, 0, 0.3482], ["In", "2a", 0, 0, 0.6929]], "relaxed_in": "r²SCAN", "starting_structure": "a calculated one from the Alexandria database"}, "values": {"plasma_frequency_eV": 4.53, "rms_fermi_velocity_1e5_m_per_s": 6.12, "resistivity_times_mean_free_path_1e-16_ohm_m2": 15.2, "lowest_plasma_frequency_eV": 2.69, "highest_plasma_frequency_eV": 5.22, "resistivity_times_mean_free_path_along_best_axis_1e-16_ohm_m2": 11.4, "resistivity_times_mean_free_path_along_worst_axis_1e-16_ohm_m2": 44.9}, "ground_state": {"method": "r²SCAN", "program": "dft", "energy_above_hull_meV_per_atom": 66, "magnetic_order": "none"}, "notes_on_the_results": {"notes": ["The plasma frequency is 5.22 eV in the ab plane and 2.69 along c, with a root mean square of 4.53. On their own k-mesh, these sums have 0.35 states per eV and atom at the Fermi level.", "The resistivity times λ is 11.4 × 10⁻¹⁶ Ω m² in the ab plane and 44.9 along c, with a harmonic mean of 15.2."]}, "run_times": {"this_property": ["r²SCAN single point with band energies, 3 runs (3 atoms, 1,125 k-points): from 13 s (bands at 157 k-points) to 27 s (bands at 320 k-points) on 4 vCPUs (Intel Xeon), summing to 60 s.", "BoltzTraP2, band interpolation and Boltzmann transport, 2 runs (3 atoms, 3 bands): 10 s (351 irreducible k-points) and 11 s (157 irreducible k-points) on 4 vCPUs (AMD EPYC).", "Together these used 5.4 vCPU-minutes."]}}